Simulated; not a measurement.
{"formula": "NiNp3O10", "space_group": "P-1", "property": "electric field gradients and quadrupole couplings", "method": {"name": "r²SCAN+U (U = 2.4 eV on Ni and 1 eV on Np)", "program": "our DFT code", "known_error": "In our tests on 74 crystals, none a known magnet or with a U, 83 quadrupole couplings lay typically 10% from the measured ones, but small ones can be far off, and in four salts with nearly degenerate d orbitals Fe's Mössbauer splittings were mostly 1.6 to 3 times too large."}, "notes": ["The gradients are for atoms at rest. Vzz is the tensor's principal value of largest size. A coupling is the size of eQVzz/h, for the isotope's tabulated quadrupole moment Q (Stone, IAEA, INDC(NDS)-0833, 2021). A site's number counts its element's sites in the structure's order.", "Spin–orbit coupling is left out, which can move the gradients at and beside Np. In our tests it moved some heavy elements' by next to nothing, and Bi's in Bi₂Se₃ by over half.", "The gradient at Ni is less sure than the known error says. In our repeats of gradients over 0.3 × 10²¹ V/m² that passed our other checks, our DFT code's and VASP's sizes differed by over a quarter at 17 of 48 sites of Ni and 12 of 44 of Ir, against 4% of all others.", "The gradients are those of the magnetic state, whose order, uneven filling of the orbitals or slight distortion can give a site a gradient or an asymmetry that the structure's symmetry forbids. Where it makes a site's atoms differ, the largest is given. An NQR line leaves out the hyperfine field of that order, which would split it.", "The remaining notes are on the crystal's structure and ground state.", "The ground state's moments on neptunium are the spins alone, without the orbital moments that spin–orbit coupling brings. The real moments on neptunium, and their order, may be quite different, or they may vanish.", "In our tests on oxides, the gap in r²SCAN with a U missed measured ones by 0.5 eV on average, and was about as often too wide as too narrow.", "With spin–orbit coupling a gap in r²SCAN+U is usually too narrow, so it needn't be nearer the real one than the gap without.", "r²SCAN+U can choose the wrong magnetic order, or give one to a crystal that really has none."], "caution": "The crystal's structure or ground state is in some doubt; see the notes after the results.", "structure": {"cell": {"a": 5.477, "b": 5.518, "c": 7.52, "alpha": 71.12, "beta": 70.31, "gamma": 73.02}, "sites": [["Ni", "1a", 0, 0, 0], ["Np", "1b", 0, 0, 0.5], ["Np", "2i", 0.4758, 0.5468, 0.2281], ["O", "2i", 0.0804, 0.9215, 0.255], ["O", "2i", 0.2301, 0.3355, 0.3469], ["O", "2i", 0.2854, 0.243, 0.8748], ["O", "2i", 0.3088, 0.6945, 0.9617], ["O", "2i", 0.3211, 0.7174, 0.5283]], "relaxed_in": "r²SCAN+U (U = 2.4 eV on Ni and 1 eV on Np)", "starting_structure": "a guess, made by putting other elements into another crystal's structure, and relaxing or resizing it with learned potentials"}, "values": {"sites": {"Ni": {"Vzz_1e21_V_per_m2": 5.66, "asymmetry": 0.31, "isotope": "61Ni", "quadrupole_coupling_size_MHz": 22.2, "highest_NQR_line_MHz": 11.3}, "Np1": {"Vzz_1e21_V_per_m2": null}, "Np2": {"Vzz_1e21_V_per_m2": null}, "O1": {"Vzz_1e21_V_per_m2": 4.63, "asymmetry": 0.41, "Vzz_axis": "towards a neighbouring Np", "isotope": "17O", "quadrupole_coupling_size_MHz": 2.87, "highest_NQR_line_MHz": 0.834}, "O2": {"Vzz_1e21_V_per_m2": 5.11, "asymmetry": 0.18, "Vzz_axis": "towards a neighbouring Np", "isotope": "17O", "quadrupole_coupling_size_MHz": 3.16, "highest_NQR_line_MHz": 0.943}, "O3": {"Vzz_1e21_V_per_m2": 5.68, "asymmetry": 0.1, "Vzz_axis": "towards a neighbouring Np", "isotope": "17O", "quadrupole_coupling_size_MHz": 3.52, "highest_NQR_line_MHz": 1.05}, "O4": {"Vzz_1e21_V_per_m2": -5.75, "asymmetry": 0.42, "Vzz_axis": "at 89° to its shortest bond (to Ni)", "isotope": "17O", "quadrupole_coupling_size_MHz": 3.56, "highest_NQR_line_MHz": 1.03}, "O5": {"Vzz_1e21_V_per_m2": 3.25, "asymmetry": 0.79, "Vzz_axis": "towards a neighbouring Np", "isotope": "17O", "quadrupole_coupling_size_MHz": 2.01, "highest_NQR_line_MHz": 0.551}}}, "ground_state": {"method": "r²SCAN+U", "program": "our DFT code", "energy_above_hull_meV_per_atom": 0, "magnetic_order": "antiferromagnetic"}, "notes_on_the_results": {"notes": ["In 10²¹ V/m², Vzz comes out as −33.0 (asymmetry 0.59) at Np1 and +58.7 (asymmetry 0.62) at Np2. That isn't given as a value, since the f shell may be partly filled, and this calculation can't be relied on for which of its orbitals are filled.", "By Löwdin's projections, O2's p orbital along the axis of Vzz holds 1.43 electrons, and the two across it 1.58 each on average; O3's p orbital along the axis of Vzz holds 1.44 electrons, and the two across it 1.57 each on average; O4's p orbital along the axis of Vzz holds 1.70 electrons, and the two across it 1.56 each on average. These counts move charge from anions to cations, so they compare only between sites with like neighbours, and to about 0.03 electron. In our tests an imbalance of under 0.2 electron followed the gradient poorly.", "The remaining notes are on the crystal's structure and ground state.", "The electrons with a U may settle in several states, and this is the lowest that a search found in this cell."]}, "run_times": {"this_property": ["Our DFT code, r²SCAN+U single point with electric field gradients (28 atoms, 120 k-points, spin-polarised): 3.2 min on 16 vCPUs (Intel Xeon).", "Our DFT code, r²SCAN+U single point (28 atoms, 120 k-points, spin-polarised): 89 s on 16 vCPUs (AMD EPYC).", "Together these used 74 vCPU-minutes."]}}